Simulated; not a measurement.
{"series": "Exchange of hydroxide, oxide or water for C₇H₆O₃, to give M(VI) with 1 × salicylate, at a net charge of −1", "what_changes": "the element M", "about": "These values are gathered from the members' own records, and the series may have further members that aren't given here. A pair of members is compared in the methods that have both. The methods disagree on it if two put it in opposite orders, each by more than any stated margin, and it's otherwise too close to tell if one is within that margin. Signs are counted likewise. A percentage is null where the mean size is within the margin. Agreement between methods doesn't show that they're right.", "quantities": [{"quantity": "log₁₀ K of exchange, with 12 outer waters", "methods_and_checks": ["Single points in def2-TZVPD and SMD water, with any CCSD(T) in a local approximation (DLPNO) and near its basis limit, on B3LYP-D4's structures and vibrations of the lowest forms that a learned potential proposed, at 25 °C. Any CCSD(T) has ωB97M-V's outer waters. All methods share their arrangements, which scatter by about 6 kJ/mol a solute, so small differences between members may be chance. We found too few measured constants of this sort to check it. As a rough guide, this is the check of our binding constants. Against 553 binding constants that were measured, or follow from measured constants, ωB97M-V's values with 12 outer waters were 2.5 powers of ten off on average (50% of their mean size), with a mean error of +1.8.", "The local approximation can err more for a metal's oxo ions than for other species. On seven such reactions it was within 0.04 eV of canonical CCSD(T) for four, and off by 1.0, 2.2 and 2.3 powers of ten for the rest, the last being for HMnO₄'s pKa with no outer waters, which it puts at −2.0 against the canonical −4.3 (about 50% off)."], "members": [{"member": "Mo", "note": "[MoO₃(OH)]⁻ + C₇H₆O₃ ⇌ [MoO₂(C₇H₄O₃)(OH)(H₂O)]⁻.", "ωB97M-V": 0.4, "PBE0-D3(BJ)": -4.0, "r²SCAN-D4": -1.8, "CCSD(T)": 1.3}, {"member": "W", "note": "[WO₃(OH)]⁻ + C₇H₆O₃ ⇌ [WO₂(C₇H₄O₃)(OH)(H₂O)]⁻.", "ωB97M-V": 5.6, "PBE0-D3(BJ)": 2.3, "r²SCAN-D4": 4.1, "CCSD(T)": 5.1}], "agreement": {"margin": 0.5, "all methods": {"on_each_member's_sign": {"agree": 1, "disagree": 1}, "on_each_pair's_order": {"agree": 1, "disagree": 0}}, "PBE0-D3(BJ) against ωB97M-V": {"on_each_member's_sign": {"agree": 1, "disagree": 0, "too_close_to_tell": 1}, "on_each_pair's_order": {"agree": 1, "disagree": 0}, "mean_difference": -3.85, "mean_absolute_difference_as_percent_of_the_mean_size": 128.3, "mean_absolute_difference_in_changes_between_members_as_percent_of_their_mean_size": 21.2}, "r²SCAN-D4 against ωB97M-V": {"on_each_member's_sign": {"agree": 1, "disagree": 0, "too_close_to_tell": 1}, "on_each_pair's_order": {"agree": 1, "disagree": 0}, "mean_difference": -1.85, "mean_absolute_difference_as_percent_of_the_mean_size": 61.7, "mean_absolute_difference_in_changes_between_members_as_percent_of_their_mean_size": 13.5}, "CCSD(T) against ωB97M-V": {"on_each_member's_sign": {"agree": 1, "disagree": 0, "too_close_to_tell": 1}, "on_each_pair's_order": {"agree": 1, "disagree": 0}, "mean_difference": 0.2, "mean_absolute_difference_as_percent_of_the_mean_size": 23.3, "mean_absolute_difference_in_changes_between_members_as_percent_of_their_mean_size": 26.9}}}, {"quantity": "log₁₀ K of exchange, with no outer waters", "methods_and_checks": ["Single points in def2-TZVPD and SMD water, with any CCSD(T) in a local approximation (DLPNO) and near its basis limit, on B3LYP-D4's structures and vibrations of the lowest forms that a learned potential proposed, at 25 °C. Each species' form was chosen by ωB97M-V, allowing for outer waters, and so needn't be its lowest without them, or in another method. We found too few measured constants of this sort to check it. As a rough guide, this is the check of our binding constants. Against 553 binding constants that were measured, or follow from measured constants, ωB97M-V's values with no outer waters were 9.3 powers of ten off on average (185% of their mean size), with a mean error of +9.3.", "The local approximation can err more for a metal's oxo ions than for other species. On seven such reactions it was within 0.04 eV of canonical CCSD(T) for four, and off by 1.0, 2.2 and 2.3 powers of ten for the rest, the last being for HMnO₄'s pKa with no outer waters, which it puts at −2.0 against the canonical −4.3 (about 50% off)."]}, {"quantity": "the product's shortest bond from the centre to that ligand, in Å", "methods_and_checks": ["B3LYP-D4 in C-PCM water, with no outer waters. Each species' form was chosen by ωB97M-V, allowing for outer waters, and so needn't be its lowest without them, or in another method."], "members": [{"member": "Mo", "note": "In [MoO₂(C₇H₄O₃)(OH)(H₂O)]⁻.", "B3LYP-D4": 2.037}, {"member": "W", "note": "In [WO₂(C₇H₄O₃)(OH)(H₂O)]⁻.", "B3LYP-D4": 2.026}]}]}